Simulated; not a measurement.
{"film": "amorphous In–Ga–Zn oxide (In:Ga:Zn = 3:1:2)", "defect": "one added O", "method": "Plane-wave PAW DFT in our DFT code, at the one k-point (¼, ¼, ¼) and at the film's own fixed lattice. r²SCAN found the structures, with the middle of a smooth cutoff at 330 eV in the searches and then at 540 eV. HSE06, DD-PBE0 and HISS are single points at those structures, at 510 eV. DD-PBE0 has 1/ε∞ = 0.26 of exact exchange, by the film's calculated ε∞, and HISS is a double range-separated hybrid. An even number of electrons was relaxed without spin, and then tested for a lower magnetic state in r²SCAN, but in the hybrids only at a peroxide's saddles with a narrow gap. \"HSE06, relaxed\" is no single point, but has each structure converged again in HSE06. At each charge DFT relaxed starting structures about the site. Where a first round of those gave a form of the wanted sort, with an even number of electrons, a learned potential proposed more. The lowest form of that sort was taken, which needn't be the lowest in the cell. Where hops were searched, it then settled, step by step, into any lower minimum that it reaches with its charge kept, either over less than 0.2 eV or, if that minimum is no hop away, by a way no higher than its lowest hop. The film wasn't annealed about it. At −2 the added O is an oxide ion like the rest, and is taken to be the one that is left over when all O are matched to the perfect film's sites by the least movement. At 0 two O are bonded, as a peroxide. The first starts lay within about 3.5 Å of the chosen O, and were followed wherever they relaxed to. The charge −1, which has one hole within 4.2 Å of the added O, was searched from their forms. A single hole counts as trapped if two atoms have at least 0.45 of its spin in r²SCAN, by Hirshfeld's moments. r²SCAN tends to spread a hole, and to distort the film too little about it. It may find none where a hybrid would, and the hybrids' single points may bind one too weakly. That, or a missed form, would make the correlation energy U too low. So a hole was also relaxed in HSE06 directly, with the metals pushed back from one O near the defect, and the spin set there. It began from r²SCAN's lowest minimum, or from the form with no hole, and r²SCAN's starts may include its result. In \"HSE06, relaxed\", levels and comparisons between sites take the lower of the two forms, unless that hole went over 4.2 Å away. Where it's over 0.1 eV the lower, those comparisons leave out the other methods' values that involve this charge, as a film's means always do. They leave out those values in every method where HSE06's hole didn't stay at the defect, and r²SCAN's lies over 0.2 eV above one that spread or went elsewhere. A formation energy has the Fermi level at the same method's conduction edge, counts O from ½O₂ at rest, and has Kumagai and Oba's correction for a charge's images. A level (q/q′) is the Fermi level at which those charges' lowest forms tie. Unless they say otherwise, levels are counted from the same method's conduction edge in the perfect cell, with its atoms at rest, so a positive one is in the band. The valence edge is that cell's highest filled level, and a level under it means that the holes would rather be in the band. Two charges' forms may lie at different places, and what is calculated from both then includes the energy of that move. A site that has no such form, as one that traps nothing, has no value. Two sites that lead to one form count once. Each quantity is over the sites that have it in all the methods shown, if there are at least four, and a method that lacks over a fifth of its sites isn't shown. Any groups are by the metals about the defect's anion, or for a level or a filling about the O that was taken out.", "film's_making": "The film is modelled by 7 cubic, periodic and stoichiometric cells of 168 atoms, with no surface and no hydrogen of their own. A learned potential cooled each from a melt, at 10 K/ps from 1,900 to 700 K, at no pressure. 1 more of this film's cells was dropped for beginning to crystallise. r²SCAN relaxed the cells to zero pressure, though a cube keeps a shear stress of about 1 GPa, and aged them: it put a vacancy (neutral, and +2) or a proton at each O, or a hydride beside each metal atom, relaxed, undid that and relaxed again, and kept any form that was over 0.04 eV lower with no O–O or metal–metal bond. A wider search can still find lower ones. A sputtered or ALD film isn't made so, and its structure may differ.", "known_errors": {"levels": "At 30 sites of ten such defects in three compositions, r²SCAN's search was repeated with up to twice the starts and other random shakes. Of their 55 forms, 51 kept their energy within 0.05 eV. The other four differed by 0.3 to 0.5 eV (20 to 35% of r²SCAN's mean gap), two each way, so a search can miss a lower form. In cells four times as large, relaxed again in r²SCAN at the lower cutoff and with no new search, 55 formation energies moved by 0.13 eV, and 39 levels by 0.12 (root mean squares; both about 9% of that gap). Those of charged added O, of two holes and of two trapped electrons moved by up to 0.5. At the same structures, 16 r²SCAN levels differed in VASP by 0.04 eV, and 47 formation energies by 0.08 (root mean squares; 3 and 6% of that gap). From each method's conduction edge, 27 two-electron levels of added O, and of N, F or Cl in an O's place, lay on average 0.60 eV higher in r²SCAN than in the RPA with G₀W₀'s edge, and 0.42 higher in HSE06 (20 and 14% of G₀W₀'s gap). DD-PBE0's and HISS's differed from the RPA's by 2 and 4% of it (root mean squares)."}, "lab_check": {"levels": "No energy or level of this defect in an amorphous film was compared with a measurement, so those and their trends with composition are unchecked. We found no sound measured energy of a peroxide of In, Ga or Zn. In crystals, the enthalpies of making Li₂O₂, SrO₂ and BaO₂ from their metals' oxides and O₂ were compared with measured ones, at 298 K and with r²SCAN's harmonic modes. HSE06's were too high by 0.29 eV for each added O (a root mean square; 49% of their size), which misses our bar of 0.2 eV, DD-PBE0's by 49%, HISS's by 41% and r²SCAN's by 27%. HSE06's changes between metals were off by 17% of the measured changes, within our bar of 50%. HSE06's gap of amorphous InGaZnO₄ is 21% under measured ones, and DD-PBE0's and HISS's are 8 to 9% over."}, "density_g/cm³": 6.19, "sites": "14 in 7 cells, each an O that was chosen at random, apart from its cell's others", "of_which_are_in_a_lower_form_of_their_cell,_to_which_the_defect_led,_and_needn't_be_typical": 1, "of_which_had_their_hops_searched,_and_so_could_settle_lower": 14, "mean_gap_eV": {"r²SCAN": 1.11, "HSE06": 2.2, "DD-PBE0": 2.98, "HISS": 3.1, "HSE06, relaxed": 2.24}, "sites_with_a_form_from_r²SCAN's_search,_by_charge": {"0": 14, "−1": 14, "−2": 14}, "sites_with_both_even_charges,_by_the_stablest_at_the_conduction_edge": {"r²SCAN": {"−2": 14}, "HSE06": {"−2": 14}, "DD-PBE0": {"−2": 14}, "HISS": {"−2": 14}, "HSE06, relaxed": {"−2": 14}}, "the level (0/−2) from the conduction edge, in eV": {"sites": 14, "mean": {"r²SCAN": -0.61, "HSE06": -0.74, "DD-PBE0": -1.08, "HISS": -1.15, "HSE06, relaxed": -0.77}, "standard_deviation": {"r²SCAN": 0.13, "HSE06": 0.15, "DD-PBE0": 0.15, "HISS": 0.19, "HSE06, relaxed": 0.14}, "least": {"r²SCAN": -0.89, "HSE06": -1.08, "DD-PBE0": -1.42, "HISS": -1.49, "HSE06, relaxed": -1.1}, "most": {"r²SCAN": -0.45, "HSE06": -0.55, "DD-PBE0": -0.89, "HISS": -0.9, "HSE06, relaxed": -0.59}}, "the level (0/−1) from the conduction edge, in eV": {"sites": 14, "mean": {"HSE06, relaxed": -0.34}, "standard_deviation": {"HSE06, relaxed": 0.31}, "least": {"HSE06, relaxed": -0.72}, "most": {"HSE06, relaxed": 0.17}}, "the level (−1/−2) from the conduction edge, in eV": {"sites": 14, "mean": {"HSE06, relaxed": -1.21}, "standard_deviation": {"HSE06, relaxed": 0.25}, "least": {"HSE06, relaxed": -1.71}, "most": {"HSE06, relaxed": -0.75}}, "the level (0/−2) over the valence edge, in eV": {"sites": 14, "mean": {"r²SCAN": 0.5, "HSE06": 1.46, "DD-PBE0": 1.91, "HISS": 1.96, "HSE06, relaxed": 1.47}, "standard_deviation": {"r²SCAN": 0.11, "HSE06": 0.14, "DD-PBE0": 0.14, "HISS": 0.18, "HSE06, relaxed": 0.15}, "least": {"r²SCAN": 0.31, "HSE06": 1.22, "DD-PBE0": 1.67, "HISS": 1.69, "HSE06, relaxed": 1.27}, "most": {"r²SCAN": 0.76, "HSE06": 1.73, "DD-PBE0": 2.17, "HISS": 2.23, "HSE06, relaxed": 1.77}}, "the level (0/−1) over the valence edge, in eV": {"sites": 14, "mean": {"HSE06, relaxed": 1.9}, "standard_deviation": {"HSE06, relaxed": 0.31}, "least": {"HSE06, relaxed": 1.48}, "most": {"HSE06, relaxed": 2.39}}, "the level (−1/−2) over the valence edge, in eV": {"sites": 14, "mean": {"HSE06, relaxed": 1.04}, "standard_deviation": {"HSE06, relaxed": 0.25}, "least": {"HSE06, relaxed": 0.51}, "most": {"HSE06, relaxed": 1.38}}, "the correlation energy U, which is the second electron's level less the first's, in eV": {"sites": 14, "mean": {"HSE06, relaxed": -0.87}, "standard_deviation": {"HSE06, relaxed": 0.48}, "least": {"HSE06, relaxed": -1.87}, "most": {"HSE06, relaxed": -0.15}}, "the formation energy at charge 0, in eV": {"sites": 14, "mean": {"r²SCAN": 0.74, "HSE06": 0.91, "DD-PBE0": 0.9, "HISS": 0.82, "HSE06, relaxed": 0.91}, "standard_deviation": {"r²SCAN": 0.23, "HSE06": 0.25, "DD-PBE0": 0.25, "HISS": 0.29, "HSE06, relaxed": 0.25}, "least": {"r²SCAN": 0.38, "HSE06": 0.54, "DD-PBE0": 0.53, "HISS": 0.39, "HSE06, relaxed": 0.53}, "most": {"r²SCAN": 1.19, "HSE06": 1.4, "DD-PBE0": 1.39, "HISS": 1.36, "HSE06, relaxed": 1.39}}, "the formation energy at charge −1, in eV": {"sites": 14, "mean": {"HSE06, relaxed": 0.57}, "standard_deviation": {"HSE06, relaxed": 0.23}, "least": {"HSE06, relaxed": 0.1}, "most": {"HSE06, relaxed": 0.89}}, "the formation energy at charge −2, in eV": {"sites": 13, "mean": {"r²SCAN": -0.48, "HSE06": -0.55, "DD-PBE0": -1.25, "HISS": -1.47, "HSE06, relaxed": -0.63}, "standard_deviation": {"r²SCAN": 0.28, "HSE06": 0.29, "DD-PBE0": 0.29, "HISS": 0.34, "HSE06, relaxed": 0.27}, "least": {"r²SCAN": -1.02, "HSE06": -1.1, "DD-PBE0": -1.8, "HISS": -2.13, "HSE06, relaxed": -1.15}, "most": {"r²SCAN": -0.14, "HSE06": -0.23, "DD-PBE0": -0.93, "HISS": -1.04, "HSE06, relaxed": -0.31}}}